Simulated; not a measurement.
{"formula": "Ba3TeS2", "space_group": "P-3m1", "property": "Seebeck coefficient against doping and temperature", "of": {"carriers": "electrons"}, "method": {"name": "Boltzmann equation at a constant relaxation time, on HSE06's bands with spin–orbit coupling, as our own script fitted them to its levels and r²SCAN's", "program": "The DFT code and BoltzTraP2 26.3.1", "known_error": "In our only tests with gaps over 1 eV in r²SCAN, on three oxides and TiCoSb, whose gaps reach 2.2 eV, it fell short of all 14 measured coefficients, typically by a third. Our checks add no k-points between the lines that a note describes, so a value can occasionally be off by several times what they show, above all where many bands cross near an edge, as in a supercell."}, "notes": ["Each mass is that of one parabolic band with as many electrons and the same conductivity or Seebeck coefficient.", "The values without an axis are for grains of all orientations side by side.", "While one sign of carrier conducts, the coefficient depends on how the relaxation time changes with energy, and not on its length. The second set of values has scattering in proportion to the density of states, which in doped crystals missed measurements by more, nearly always falling short, and sometimes had the wrong sign.", "The highest power factor is sought among the dopings of 10¹⁷ to 10²¹ per cm³ that give the coefficient the carriers' own sign, and leave the Fermi level within 0.5 eV of the gap.", "Doping only moves the Fermi level in the static crystal's bands, which is crude at 10²¹ per cm³. Phonon drag and polarons are left out, and whether the crystal can be so doped or so heated isn't calculated.", "The remaining notes are on the crystal's structure and ground state.", "The gap in r²SCAN+rVV10 is typically 20 to 30% too narrow, by our tests.", "With spin–orbit coupling a gap in r²SCAN+rVV10 is usually too narrow, so it needn't be nearer the real one than the gap without."], "values": {"net_doping_per_cm3": [1e+18, 1e+19, 1e+20, 1e+21], "seebeck_coefficient_microvolt_per_K": {"300 K": [-496, -300, -125, -31], "600 K": [-586, -388, -199, -60], "900 K": [-638, -440, -247, -85]}, "seebeck_coefficient_with_scattering_by_density_of_states_microvolt_per_K": {"300 K": [-451, -257, -91, -17], "600 K": [-539, -342, -157, -35], "900 K": [-591, -393, -202, -54]}, "seebeck_coefficient_by_axis_microvolt_per_K": {"a": {"300 K": [-496, -300, -125, -31], "600 K": [-586, -388, -199, -62], "900 K": [-639, -441, -248, -90]}, "c": {"300 K": [-496, -300, -125, -31], "600 K": [-586, -388, -199, -56], "900 K": [-636, -438, -244, -76]}}, "conductivity_over_relaxation_time_1e18_per_ohm_m_s": {"300 K": [0.067, 0.67, 6.6, 60], "600 K": [0.066, 0.65, 6.5, 59], "900 K": [0.064, 0.64, 6.3, 58]}, "conductivity_over_relaxation_time_by_axis_1e18_per_ohm_m_s": {"a": {"300 K": [0.068, 0.68, 6.7, 61], "600 K": [0.067, 0.67, 6.6, 61], "900 K": [0.065, 0.65, 6.4, 60]}, "c": {"300 K": [0.065, 0.65, 6.4, 58], "600 K": [0.063, 0.63, 6.3, 57], "900 K": [0.061, 0.61, 6.1, 54]}}, "undoped_seebeck_coefficient_microvolt_per_K": {"900 K": -726}, "undoped_seebeck_coefficient_with_scattering_by_density_of_states_microvolt_per_K": {"900 K": -718}, "undoped_seebeck_coefficient_by_axis_microvolt_per_K": {"a": {"900 K": -542}, "c": {"900 K": -1263}}, "undoped_conductivity_over_relaxation_time_1e18_per_ohm_m_s": {"900 K": 2.5e-05}, "undoped_conductivity_over_relaxation_time_by_axis_1e18_per_ohm_m_s": {"a": {"900 K": 2.8e-05}, "c": {"900 K": 1.9e-05}}, "undoped_carriers_of_each_sign_per_cm3": {"900 K": 300000000000000.0}, "fermi_level_above_the_conduction_band_bottom_eV": {"300 K": [-0.08, -0.02, 0.07, 0.34], "600 K": [-0.22, -0.1, 0.04, 0.33], "900 K": [-0.38, -0.2, -0.01, 0.32]}, "conductivity_mass_in_electron_masses": {"300 K": [0.42, 0.42, 0.43, 0.47], "600 K": [0.43, 0.43, 0.43, 0.47], "900 K": [0.44, 0.44, 0.45, 0.49]}, "seebeck_mass_in_electron_masses": {"300 K": [1.0, 1.0, 1.0, 1.0], "600 K": [1.0, 1.0, 1.0, 1.0], "900 K": [1.0, 1.0, 1.0, 1.0]}, "highest_power_factor_over_relaxation_time_1e10_W_per_m_K2_s": {"300 K": 10, "600 K": 28, "900 K": 50}, "doping_at_that_power_factor_per_cm3": {"300 K": 9e+19, "600 K": 3e+20, "900 K": 4e+20}, "seebeck_coefficient_at_that_power_factor_microvolt_per_K": {"300 K": -132, "600 K": -133, "900 K": -142}, "gap_of_these_bands_eV": 2.03}, "structure": {"cell": {"a": 4.654, "c": 11.467}, "sites": [["Ba", "1a", 0, 0, 0], ["Ba", "2d", "1/3", "2/3", 0.3124], ["Te", "1b", 0, 0, 0.5], ["S", "2d", "1/3", "2/3", 0.8436]], "relaxed_in": "r²SCAN+rVV10", "starting_structure": "a calculated one from the Open Quantum Materials Database"}, "ground_state": {"method": "r²SCAN+rVV10", "program": "dft", "energy_above_hull_meV_per_atom": 27, "magnetic_order": "none"}, "notes_on_the_results": {"notes": ["The bands are r²SCAN's, corrected by a fit to HSE06's own levels at 48 k-points. Near the edges the fit misses a point that is left out of it by about 1 meV, on average.", "The bands have a gap of 2.03 eV, against a gap of 1.65 eV in r²SCAN with spin–orbit coupling.", "Within 0.3 eV of their bottom, the conduction bands have minima at M (3 valleys). Valleys with a barrier of under 15 meV between them count as one. Where two bands cross, the interpolation can make the crossing look like a valley.", "The sums count the calculated bands' states within 1.2 eV of the band edges, with BoltzTraP2's limit on the Fermi function's argument (fd._FD_XMAX) set to 60. For the second set, our script finds the mean squared velocity at each energy in bins of 0.005 meV, on up to eight randomly shifted k-meshes.", "BoltzTraP2 interpolated the bands from 474 k-points that symmetry leaves distinct, and misses further points near the edges by about 1 meV. The crystal's lattice planes lie up to 11.5 Å apart, so each k-point near a band edge was put on a line of 12 across the zone, at right angles to those planes. As a check, the sums were repeated with lines of half as many, and with a Fourier series that is smoother from one line to the next, each time with other random shifts. That changes the given tables of Seebeck coefficients and conductivities by 1% or less, with a coefficient's size taken as at least 86 μV/K and at most 500.", "The undoped values hang on the gap, and the coefficient above all on the assumption that electrons and holes have the same relaxation time. At 900 K they hold only for a perfect crystal, since a real one's defects can outnumber so few carriers. At 300 and 600 K so few carriers cross the gap that they aren't given."]}, "run_times": {"this_property": ["r²SCAN single point, 2 runs (6 atoms): 5 s (50 k-points) and 10 s (243 k-points) on 4 vCPUs (AMD EPYC).", "r²SCAN single point with band energies, 2 runs (6 atoms, 50 k-points): 8 s (bands at 20 k-points) and 10 s (bands at 52 k-points) on 4 vCPUs (AMD EPYC).", "r²SCAN+SOC single point with band energies, 3 runs (6 atoms, 50 k-points): from 7 s (bands at 31 k-points) to 37 s (bands at 83 k-points) on 16 vCPUs (Intel Xeon), summing to 56 s.", "r²SCAN+SOC single point with band energies (6 atoms, 50 k-points, bands at 7 k-points): 15 s on 4 vCPUs (Intel Xeon).", "Gaussian-process model of a hybrid's correction to the bands, 3 runs: 1 s each on 4 vCPUs (Intel Xeon), summing to 3 s.", "HSE06+SOC single point with band energies, 2 runs (6 atoms, 36 k-points, light settings): 1.9 min (bands at 18 k-points) and 3.3 min (bands at 23 k-points) on 16 vCPUs (Intel Xeon).", "r²SCAN+SOC single point with band energies, 2 runs (6 atoms, 50 k-points, bands at 148 k-points): 53 to 69 s each on 16 vCPUs (Intel Xeon).", "BoltzTraP2, band interpolation and Boltzmann transport, 3 runs (6 atoms, 5 bands): from 8 s (474 irreducible k-points) to 12 s (366 irreducible k-points) on 4 vCPUs (AMD EPYC), summing to 32 s.", "BoltzTraP2, band interpolation and search for valleys (6 atoms, 5 bands, 184 irreducible k-points): 4 s on 4 vCPUs (AMD EPYC).", "Together these used 2.3 vCPU-hours."]}}